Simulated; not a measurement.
{"formula": "SrCaSiO4", "space_group": "P2_1/m", "property": "orbital make-up of the electronic states", "method": {"name": "r²SCAN, with Löwdin's projections of the states", "program": "our DFT code", "known_error": "In our tests on 61 crystals, our DFT code and VASP agreed within 0.05 eV on a centre and 1 point on a share nine times in ten, but another choice of orbitals often changes a share by 10 to 60% of itself, and typically moves a centre by 0.1 eV, or by 0.3 for an early metal's d and 0.7 for a metal's p."}, "notes": ["Our DFT code projects the states on free atoms' orbitals, made orthogonal by Löwdin's method, and our own script averages over energy, so counts and shares are approximate.", "A shell's centre is the mean energy of the middle 80% of its filled states, over all its element's atoms, and its marks are the means around their 10% and 90% points. Its count includes its share of the bonds, so a formally empty shell has one too.", "What a shell has below the lowest energy that is counted, as in the 2s bands of N, O and F, is left out, so its count can be short.", "Energies are from the valence-band top, and states are counted down to −12 eV. A shell may have gaps between its marks, so its centre is a mean and needn't be a level. Weight in a distant band can pull a mark far out, and the centre too.", "The shares of the highest filled and the lowest empty state are means over any states that are degenerate with them. Those within 0.3 eV can differ, since a flatter band nearby can outweigh that state.", "The empty d shells of Sr and Ca are projected on for the shares, and not for the counts.", "The d shells of Sr and Ca are wide enough to take in part of the neighbours' states, so their weight in the filled states can be too high.", "The remaining notes are on the crystal's structure and ground state.", "The gap in r²SCAN is typically 20 to 30% too narrow, by our tests."], "caution": "Some of these results are doubtful; see the notes after them.", "values": {"filled_shells": {"Si 3p": {"electrons_per_atom": 0.9, "centre_eV": -3.45, "lower_mark_eV": -3.8, "upper_mark_eV": -2.5}, "O 2p": {"electrons_per_atom": 5.3, "centre_eV": -1.88, "lower_mark_eV": -4.1, "upper_mark_eV": -0.4}}, "shares_within_0.3_eV_of_the_valence_band_top_percent": {"O 2p": 95, "Sr 4d": 2, "Ca 3d": 1, "the rest": 2}, "shares_within_0.3_eV_of_the_conduction_band_bottom_percent": {"Ca 3d": 13, "Sr 4d": 10, "O 2p": 3, "Si 3p": 1, "the rest": 73}, "shares_of_the_highest_filled_state_percent": {"O 2p": 98, "Ca 3d": 1, "the rest": 1}, "shares_of_the_lowest_empty_state_percent": {"Ca 3d": 10, "Sr 4d": 8, "O 2p": 2, "Si 3p": 1, "the rest": 80}}, "structure": {"cell": {"a": 5.452, "b": 5.612, "c": 6.728, "beta": 108.6}, "sites": [["Sr", "2e", 0.2064, 0.25, 0.4281], ["Ca", "2e", 0.3057, 0.25, 0.9668], ["Si", "2e", 0.746, 0.25, 0.8111], ["O", "2e", 0.9177, 0.25, 0.0575], ["O", "2e", 0.9356, 0.25, 0.6655], ["O", "4f", 0.4523, 0.522, 0.2397]], "relaxed_in": "r²SCAN", "starting_structure": "a calculated one from the Alexandria database"}, "ground_state": {"method": "r²SCAN", "program": "our DFT code", "energy_above_hull_meV_per_atom": 48, "magnetic_order": "none"}, "notes_on_the_results": {"notes": ["The rest of the states lies in shells that aren't named, such as most elements' outer s, or in no orbital, as between the atoms. At the conduction-band bottom it is so large that the named shells are a poor description. Most metals' empty p shells aren't projected on, so their neighbours' counts and shares take in part of that weight.", "The remaining notes are on the crystal's structure and ground state.", "Another structure of this formula, one from the Materials Project in space group Pna2_1, lies 44 meV per atom below the crystal."]}, "run_times": {"this_property": ["Our DFT code, r²SCAN single point with density of states, 2 runs (14 atoms, 100 k-points, 990-point k-mesh for the density of states): 24 s each on 16 vCPUs (AMD EPYC).", "Of these, the runs added for the analysis of the shells (methods run: r²SCAN) used 6.4 vCPU-minutes.", "Of these, the runs added for the analysis of the band edges (methods run: r²SCAN) used 6.4 vCPU-minutes.", "A calculation may also rest on runs that weren't added for it."]}}